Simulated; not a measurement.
{"material": "amorphous SiO₂/largely crystalline HfO₂ with an oxide layer of 75% Ti and 25% Bi", "family": "dipole layers between amorphous silica and largely crystalline hafnia", "design": {"dopant": "Ti", "codopant": "Bi", "share": 25}, "added_cations_1e14_per_cm2": {"Bi": 1.81, "Ti": 5.44}, "method": "Learned potentials made this structure. NEP89 quenched the two films, and PET-MAD relaxed them, and then, with every mass set to 25 u, melted the middle of the stack at 5000 K, held it at 3200 K for 4.5 ps, cooled it to 1400 K in 9 ps and then to 100 K, and relaxed it. r²SCAN at 500 eV (PAW, Γ point, dipole correction) then relaxed it for up to 12 steps, towards 0.12 eV/Å. Atoms tagged 0 stayed where the potentials put them, and those tagged 2 moved as one body. The undoped stacks' and crystalline oxides' values were calculated beforehand in the DFT code, with the same PAW files. A threshold shift is the vacuum step of a blank, which is the same stack with a layer of HfO₂, less this stack's.", "check_against_measurements": "This method missed its check: for six elements, differences between mean shifts were 0.32 V off, where 0.25 was allowed and predicting no change gives 0.44. That supports a large change's direction, and not its size. The other quantities are unchecked. No measured shift was compared for Bi. Measured with Ti alone, in other stacks: about +0.25 V for 1 nm of its oxide (Maeng et al., Applied Physics Letters 96, 082905, 2010).", "limits": "There is no silicon channel, gate metal or fixed charge, and the layer was put at the interface by hand. The potentials have no explicit long-range electrostatics. PET-MAD's energies favour large dipoles more than r²SCAN's do, so it probably exaggerates differences between layers. The slab's free faces can set its gap. The melt's height is fixed by an assumed volume for each oxide, which the added thickness mostly repeats.", "note": "This is one small glass. Its step scatters from glass to glass by 0.6 to 1.2 V, depending on the layer, so only the mean of many is a prediction. A state's shares are as the DFT code divides it among the atoms, and another division would give other shares.", "zero_of_the_shifts": "The blank only adds HfO₂ to HfO₂, which should shift nothing, yet its vacuum step lies 0.26 ± 0.05 V from that of the stack with no layer, for an unknown cause. So the zero of these shifts is unsure by about that much, and those from the blank were mostly more negative than the measured ones.", "threshold_shift_of_all_cells_V": {"mean": -0.28, "standard_error": 0.057, "cells": 126, "mean_from_the_stack_with_no_layer": -0.018}, "r2SCAN": {"vacuum_step_hafnia_less_silica_eV": -1.41, "slab_gap_eV": 2.939, "highest_filled_state_shares": {"O": 0.93, "Si": 0.0, "Hf": 0.03, "Ti": 0.01, "Bi": 0.03}, "lowest_empty_state_shares": {"O": 0.21, "Si": 0.01, "Hf": 0.03, "Ti": 0.75, "Bi": 0.0}, "threshold_shift_V": 0.18, "largest_force_left_eV_per_angstrom": 0.066, "dopants": {"Bi": {"effective_coordination_number": 2.97, "oxygen_bond_angstrom": 2.095, "share_of_its_oxygens_on_Si": 0.33, "share_of_its_oxygens_on_Hf": 0.17}, "Ti": {"effective_coordination_number": 4.2, "oxygen_bond_angstrom": 1.842, "share_of_its_oxygens_on_Si": 0.15, "share_of_its_oxygens_on_Hf": 0.55}}, "Si_O_Si_bridges": 45, "oxygens_on_one_Si": 6, "O_O_bonds": 0}, "structure_from_the_learned_potentials": {"cell_angstrom": [10.5, 10.5, 29.0], "elements": "O Si O O Si Si O O O O O Si O Si O Si O O Si O O O O Si Si O Si O Si O Si O O O Si Si O O Si O O O Si O Si O Si Si Si O O O Si Si O O O Si O O O O O O O Si O O O O O O O O O Hf Hf O O O O O O O O Hf O O O O O O O Hf O O O O O O Hf Hf O O O O Hf O Hf Hf O O O Hf Hf O O O O Hf O O O Hf O Hf O O O Hf Hf Hf O Hf O Hf O Hf Hf Hf Hf O O Hf O Ti Bi O Ti O Ti O Ti O Bi O O O O O O Ti O O Ti O O", "tags": "10000011001001100010110110111100101010111001000100110000111000100000101021221112222212211222121221111221111112211112122111212222222222111122111111111111111111111111111", "positions_angstrom": [[8.428, 9.388, 9.581], [5.124, 1.172, 6.179], [5.323, 3.706, 8.517], [8.865, 1.651, 5.882], [7.66, 2.62, 6.401], [10.136, 1.412, 6.852], [9.866, 10.253, 15.192], [1.88, 9.598, 10.589], [8.237, 4.099, 6.149], [4.528, 6.225, 8.523], [0.306, 8.183, 12.258], [8.641, 9.618, 8.009], [7.549, 8.554, 5.158], [3.842, 4.197, 12.766], [2.376, 4.501, 13.43], [0.167, 6.698, 8.543], [8.772, 8.165, 7.307], [3.753, 8.69, 8.984], [2.927, 10.127, 9.438], [9.89, 0.076, 7.731], [1.275, 2.489, 10.133], [5.43, 0.955, 12.846], [0.75, 8.021, 7.747], [9.798, 7.167, 11.536], [1.102, 9.594, 12.055], [2.434, 0.303, 8.043], [7.349, 8.61, 10.5], [9.591, 4.087, 10.218], [2.875, 2.568, 10.419], [3.205, 3.988, 9.687], [5.025, 7.752, 8.568], [9.002, 6.321, 5.339], [6.188, 1.726, 10.25], [10.246, 2.674, 7.881], [9.45, 1.395, 11.74], [6.013, 2.256, 8.714], [5.562, 6.927, 14.883], [3.163, 4.462, 7.12], [10.286, 2.76, 9.52], [3.505, 2.881, 11.878], [6.444, 9.717, 11.253], [3.552, 1.296, 5.799], [1.809, 5.321, 6.818], [4.986, 3.824, 13.906], [9.44, 5.14, 6.367], [1.423, 5.681, 8.371], [2.34, 0.419, 6.433], [9.326, 4.238, 11.856], [8.935, 7.883, 5.699], [7.305, 10.165, 7.285], [9.973, 5.7, 12.21], [9.791, 3.387, 18.393], [4.047, 4.688, 8.512], [1.264, 8.144, 6.198], [5.156, 1.198, 7.817], [0.493, 4.634, 6.097], [6.261, 7.777, 9.636], [6.451, 0.818, 11.595], [9.41, 1.539, 10.123], [9.471, 5.82, 7.845], [0.996, 1.225, 6.028], [10.416, 8.448, 5.294], [8.225, 7.672, 11.513], [2.024, 6.709, 5.951], [6.22, 2.295, 5.689], [6.49, 9.203, 6.236], [7.465, 2.416, 8.005], [5.609, 8.139, 7.092], [10.272, 7.109, 10.005], [2.268, 9.375, 5.911], [3.485, 1.053, 10.114], [5.518, 10.246, 5.502], [4.388, 5.028, 23.792], [5.804, 7.0, 17.882], [6.872, 10.277, 22.025], [8.347, 3.277, 23.412], [9.328, 6.867, 19.648], [5.744, 8.541, 20.245], [2.989, 4.565, 19.56], [1.622, 3.274, 22.026], [4.39, 8.526, 23.789], [6.869, 3.278, 22.029], [9.594, 3.286, 21.824], [4.39, 1.527, 23.789], [7.188, 1.732, 14.869], [5.757, 5.028, 22.319], [4.347, 10.279, 21.832], [3.399, 5.009, 15.833], [8.116, 5.168, 19.923], [1.622, 6.774, 22.028], [1.948, 1.522, 23.839], [9.642, 1.529, 23.778], [4.528, 1.937, 15.717], [0.509, 5.024, 22.311], [0.298, 6.685, 18.241], [7.202, 8.528, 23.84], [1.947, 5.022, 23.841], [8.271, 0.991, 19.652], [3.037, 8.479, 19.852], [4.815, 10.172, 18.428], [3.49, 0.024, 19.774], [0.512, 8.523, 22.309], [4.344, 6.779, 21.834], [6.771, 3.216, 18.927], [8.479, 5.957, 17.628], [3.007, 2.044, 19.526], [7.678, 3.61, 14.53], [5.555, 9.613, 15.229], [1.562, 8.327, 18.278], [0.512, 1.523, 22.308], [7.203, 1.526, 23.839], [6.558, 4.349, 16.089], [8.317, 8.699, 19.615], [10.0, 10.248, 19.65], [4.707, 3.2, 19.679], [1.948, 8.525, 23.84], [0.298, 8.41, 20.21], [6.871, 6.777, 22.03], [1.625, 10.274, 22.023], [1.248, 3.348, 19.461], [4.424, 5.552, 12.086], [5.459, 5.225, 20.056], [9.64, 5.029, 23.785], [8.578, 3.071, 19.878], [9.642, 8.526, 23.78], [8.348, 6.775, 23.413], [4.342, 3.282, 21.834], [9.595, 6.778, 21.824], [7.2, 5.027, 23.842], [3.093, 3.273, 23.418], [8.348, 10.275, 23.41], [5.759, 1.526, 22.318], [9.598, 10.278, 21.824], [3.094, 10.273, 23.415], [1.477, 4.066, 17.523], [6.763, 5.153, 18.232], [0.234, 1.69, 20.228], [4.509, 7.12, 19.632], [3.094, 6.773, 23.418], [5.76, 8.527, 22.317], [6.723, 10.138, 19.246], [9.28, 3.921, 15.488], [0.364, 4.922, 20.283], [10.119, 4.999, 16.947], [1.941, 8.875, 16.416], [5.637, 0.851, 14.688], [4.685, 7.43, 13.016], [1.58, 10.318, 18.962], [6.152, 8.059, 16.12], [9.96, 2.809, 12.418], [3.01, 5.054, 17.756], [7.897, 4.251, 12.623], [2.15, 5.812, 14.649], [7.917, 8.016, 15.808], [1.472, 0.016, 15.275], [7.355, 10.114, 17.344], [3.112, 6.827, 18.029], [7.927, 1.141, 12.191], [2.06, 9.86, 13.318], [2.862, 7.267, 13.935], [5.506, 1.358, 20.247], [8.834, 9.484, 16.454], [4.651, 4.059, 17.743], [10.067, 9.362, 17.779], [4.815, 3.733, 15.757], [0.626, 5.982, 15.523], [10.444, 0.221, 12.12]]}, "structure_after_r2SCAN": {"cell_angstrom": [10.5, 10.5, 29.0], "elements": "O Si O O Si Si O O O O O Si O Si O Si O O Si O O O O Si Si O Si O Si O Si O O O Si Si O O Si O O O Si O Si O Si Si Si O O O Si Si O O O Si O O O O O O O Si O O O O O O O O O Hf Hf O O O O O O O O Hf O O O O O O O Hf O O O O O O Hf Hf O O O O Hf O Hf Hf O O O Hf Hf O O O O Hf O O O Hf O Hf O O O Hf Hf Hf O Hf O Hf O Hf Hf Hf Hf O O Hf O Ti Bi O Ti O Ti O Ti O Bi O O O O O O Ti O O Ti O O", "tags": "10000011001001100010110110111100101010111001000100110000111000100000101021221112222212211222121221111221111112211112122111212222222222111122111111111111111111111111111", "positions_angstrom": [[8.417, 9.406, 9.58], [5.124, 1.172, 6.179], [5.323, 3.706, 8.517], [8.865, 1.651, 5.882], [7.66, 2.62, 6.401], [10.136, 1.412, 6.852], [9.64, 10.546, 14.89], [1.818, 9.569, 10.535], [8.237, 4.099, 6.149], [4.528, 6.225, 8.523], [0.272, 8.197, 12.249], [8.641, 9.618, 8.009], [7.549, 8.554, 5.158], [3.797, 4.304, 12.527], [2.294, 4.614, 13.093], [0.167, 6.698, 8.543], [8.772, 8.165, 7.307], [3.753, 8.69, 8.984], [2.903, 10.103, 9.427], [9.89, 0.076, 7.731], [1.248, 2.401, 10.133], [5.298, 0.99, 12.741], [0.75, 8.021, 7.747], [9.759, 7.179, 11.529], [1.022, 9.63, 11.985], [2.434, 0.303, 8.043], [7.334, 8.629, 10.491], [9.664, 4.135, 10.174], [2.85, 2.518, 10.377], [3.15, 3.935, 9.618], [5.025, 7.752, 8.568], [9.002, 6.321, 5.339], [6.162, 1.733, 10.237], [10.246, 2.674, 7.881], [9.356, 1.431, 11.721], [6.013, 2.256, 8.714], [5.483, 6.96, 14.549], [3.163, 4.462, 7.12], [10.279, 2.762, 9.514], [3.529, 2.88, 11.798], [6.417, 9.726, 11.243], [3.552, 1.296, 5.799], [1.809, 5.321, 6.818], [4.952, 4.002, 13.693], [9.44, 5.14, 6.367], [1.423, 5.681, 8.371], [2.34, 0.419, 6.433], [9.265, 4.261, 11.779], [8.935, 7.883, 5.699], [7.305, 10.165, 7.285], [9.9, 5.713, 12.217], [9.376, 3.585, 18.005], [4.047, 4.688, 8.512], [1.264, 8.144, 6.198], [5.156, 1.198, 7.817], [0.493, 4.634, 6.097], [6.253, 7.785, 9.634], [6.392, 0.825, 11.57], [9.305, 1.615, 10.109], [9.471, 5.82, 7.845], [0.996, 1.225, 6.028], [10.416, 8.448, 5.294], [8.193, 7.69, 11.505], [2.024, 6.709, 5.951], [6.22, 2.295, 5.689], [6.49, 9.203, 6.236], [7.465, 2.416, 8.005], [5.609, 8.139, 7.092], [10.248, 7.11, 10.0], [2.268, 9.375, 5.911], [3.478, 1.003, 10.118], [5.518, 10.246, 5.502], [3.938, 5.209, 23.44], [5.455, 7.166, 17.548], [6.422, 10.458, 21.672], [7.897, 3.458, 23.059], [8.928, 7.035, 19.278], [5.32, 8.735, 19.889], [2.567, 4.758, 19.206], [1.172, 3.455, 21.673], [3.94, 8.707, 23.436], [6.42, 3.459, 21.676], [9.145, 3.467, 21.472], [3.94, 1.708, 23.437], [6.899, 1.868, 14.746], [5.308, 5.209, 21.966], [3.898, 10.46, 21.479], [3.107, 5.143, 15.499], [7.72, 5.33, 19.591], [1.173, 6.955, 21.675], [1.498, 1.703, 23.487], [9.192, 1.71, 23.425], [4.159, 2.048, 15.414], [0.059, 5.205, 21.958], [-0.073, 6.856, 17.895], [6.752, 8.709, 23.488], [1.497, 5.203, 23.488], [7.859, 1.162, 19.266], [2.648, 8.667, 19.498], [4.417, 10.367, 18.05], [3.104, 0.212, 19.414], [0.062, 8.704, 21.956], [3.894, 6.96, 21.481], [6.361, 3.383, 18.619], [8.1, 6.167, 17.317], [2.594, 2.23, 19.16], [7.227, 3.756, 14.217], [5.244, 9.633, 14.969], [1.175, 8.499, 17.954], [0.063, 1.704, 21.955], [6.753, 1.707, 23.486], [6.2, 4.465, 15.905], [7.906, 8.875, 19.234], [9.595, 10.429, 19.295], [4.296, 3.376, 19.354], [1.498, 8.706, 23.487], [-0.119, 8.587, 19.854], [6.422, 6.958, 21.677], [1.175, 10.456, 21.67], [0.843, 3.527, 19.102], [4.366, 5.628, 11.787], [5.042, 5.403, 19.719], [9.191, 5.21, 23.432], [8.194, 3.243, 19.521], [9.193, 8.707, 23.428], [7.898, 6.956, 23.06], [3.893, 3.463, 21.482], [9.145, 6.959, 21.471], [6.751, 5.208, 23.49], [2.643, 3.454, 23.066], [7.899, 10.456, 23.057], [5.31, 1.707, 21.965], [9.148, 10.459, 21.471], [2.645, 10.454, 23.063], [1.076, 4.23, 17.167], [6.394, 5.315, 17.922], [-0.215, 1.894, 19.866], [4.112, 7.3, 19.272], [2.644, 6.954, 23.066], [5.311, 8.708, 21.965], [6.33, 10.307, 18.857], [8.823, 4.246, 15.118], [-0.071, 5.085, 19.92], [9.742, 5.208, 16.589], [1.603, 9.042, 16.113], [5.385, 0.921, 14.576], [4.574, 7.52, 12.732], [1.174, 10.508, 18.622], [5.96, 8.138, 15.806], [9.872, 2.842, 12.396], [2.59, 5.238, 17.396], [7.738, 4.259, 12.315], [1.907, 5.948, 14.262], [7.727, 8.224, 15.444], [1.253, 0.265, 15.085], [6.982, 10.277, 16.955], [2.736, 7.003, 17.674], [7.842, 1.17, 12.205], [1.972, 10.03, 13.212], [2.742, 7.384, 13.654], [5.064, 1.522, 19.897], [8.528, 9.748, 16.071], [4.226, 4.2, 17.443], [9.693, 9.535, 17.43], [4.48, 3.84, 15.551], [0.425, 6.106, 15.225], [10.315, 0.204, 12.001]]}, "run_times": ["melt and quench of 2 cells with the learned potential PET-MAD, 64 runs (167 atoms): 2,158 to 6,281 s each on 4 vCPUs (AMD EPYC, Intel Xeon).", "r²SCAN relaxation, 128 runs (167 atoms): 103 to 1,185 s each on 16 vCPUs (AMD EPYC, Intel Xeon).", "HSE06 single point, 4 runs (167 atoms): 488 to 725 s each on 16 vCPUs (AMD EPYC, Intel Xeon)."]}